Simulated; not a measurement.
{"formula": "Ca3Ag2Al9", "space_group": "Immm", "property": "Bader charges", "method": {"name": "r²SCAN, with Bader's analysis of the density", "program": "our DFT code", "known_error": "In our tests on over 100 crystals, our DFT code's and VASP's mean charges of an element differed by 0.01 e in the median, and by about 0.3 e at most, in perchlorates, where our DFT code's match a calculation with all the electrons."}, "notes": ["Sites are numbered by element in the order of the structure's list, and are given only where an element's atoms differ by 0.05 e or more.", "A Bader charge is not an oxidation state: in a salt it's usually smaller, and in an alloy it also counts how the atoms share the space.", "Our own script averages the atoms' charges, and gives any maximum of the density on a bond between two like atoms of a non-metal or metalloid to those atoms.", "Electrons between the atoms, as in an electride, count as an atom's unless the density has a maximum there."], "values": {"mean_charges_e": {"Ca": 1.32, "Ag": -1.22, "Al": -0.17}, "charges_of_unlike_sites_e": {"Al1": 0.18, "Al2": -0.18, "Al3": -0.25}, "mean_basin_volumes_Å3": {"Ca": 14.0, "Ag": 25.4, "Al": 20.8}}, "structure": {"cell": {"a": 4.431, "b": 9.861, "c": 12.829}, "sites": [["Ca", "2a", 0, 0, 0], ["Ca", "4i", 0, 0, 0.2969], ["Ag", "4h", 0, 0.184, 0.5], ["Al", "2d", 0.5, 0, 0.5], ["Al", "8l", 0, 0.2817, 0.1409], ["Al", "8l", 0, 0.3656, 0.3451]], "relaxed_in": "r²SCAN", "starting_structure": "a calculated one from the Alexandria database"}, "ground_state": {"method": "r²SCAN", "program": "our DFT code", "energy_above_hull_meV_per_atom": 22, "magnetic_order": "none"}, "run_times": {"this_property": ["Our DFT code, r²SCAN single point with Bader charges (14 atoms, 324 k-points): 9 s on 16 vCPUs (AMD EPYC)."]}}